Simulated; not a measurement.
{"formula": "Sc2Ni3", "space_group": "Immm", "property": "relaxed structure and formation energy", "method": {"name": "r²SCAN", "program": "dft", "known_error": "On alloys and other crystals with few anions or none in our tests, it missed measured formation enthalpies by 0.05 eV per atom and volumes by 1.5% on average. Its competing phases and elements may have used any of our builds. Put on one zero, their energies agreed within 0.13 meV per atom in nine of ten, but about one magnetic run in fifty ended in another state."}, "notes": ["A learned potential took the relaxation's first steps, and DFT finished it. No distortion of lower symmetry was looked for, except any that an order of spins or orbitals brings, so the crystal may be unstable against one.", "The hull is built from a list of measured and predicted phases of these elements, in the same method. Most of those were relaxed by a learned potential and then loosely by DFT, which in a few left the potential's cell as it was.", "In our tests the cohesive energies of 22 transition metals missed by 0.4 eV per atom on average, and a compound carries its elements' errors in proportion.", "The states at the Fermi level are averaged over about 0.1 eV.", "A label such as Ni1 counts that element's sites, in the structure's order.", "The formation energy is relative to hcp Sc (ferromagnetic in r²SCAN, unlike the real metal; the moments lower that metal by about 40 meV per Sc atom) and ferromagnetic fcc Ni."], "structure": {"cell": {"a": 4.009, "b": 4.948, "c": 7.507}, "sites": [["Sc", "4i", 0, 0, 0.2983], ["Ni", "2b", 0, 0.5, 0.5], ["Ni", "4g", 0, 0.2632, 0]], "relaxed_in": "r²SCAN", "before_relaxation": {"source": "a calculated one from the Alexandria database", "space_group": "Immm", "cell": {"a": 4.049, "b": 4.999, "c": 7.54}, "sites": [["Sc", "4i", 0, 0, 0.2979], ["Ni", "2b", 0, 0.5, 0.5], ["Ni", "4g", 0, 0.2648, 0]]}}, "values": {"formation_energy_eV_per_atom": -0.423, "energy_above_hull_meV_per_atom": 56, "cohesive_energy_eV_per_atom": 4.83, "band_gap_eV": 0.0, "states_at_fermi_level_per_eV_per_atom": 1.08, "unenhanced_sommerfeld_coefficient_mJ_per_K2_per_mol_of_atoms": 2.55, "density_g_per_cm3": 5.93, "volume_Å3_per_atom": 14.89, "magnetic_order": "none", "dimensions_of_bonding": 3, "is_polar": false, "nearest_neighbours_Å": {"Ni–Ni": 2.34, "Sc–Ni": 2.59}, "neighbours": {"Sc": "10 Ni at 2.59 to 3.01 Å and 5 Sc (1 at 3.03 and 4 at 3.27 Å)", "Ni1": "4 Ni at 2.39 Å and 8 Sc (4 at 2.90 and 4 at 3.01 Å) [distorted icosahedron]", "Ni2": "4 Ni (1 at 2.34, 2 at 2.39 and 1 at 2.60 Å) and 6 Sc (2 at 2.59 and 4 at 2.77 Å)"}, "lowest_mixture_of_other_formulas": [{"formula": "ScNi2", "space_group": "Fd-3m", "share_of_atoms": 0.6, "formation_energy_eV_per_atom": -0.488, "structure_is_from": "the Materials Project"}, {"formula": "ScNi", "space_group": "Pm-3m", "share_of_atoms": 0.4, "formation_energy_eV_per_atom": -0.466, "structure_is_from": "the Materials Project"}], "energy_above_that_mixture_meV_per_atom": 56}, "notes_on_the_results": {"notes": ["Another structure of this formula, one from Alexandria in space group Cmce, lies 5 meV per atom below the crystal. That structure has a formation energy of −0.428 eV per atom and 14.9 Å³ per atom, and is listed with 10 atoms in its primitive cell. On its own mesh of k-points, that structure's gap is zero in r²SCAN.", "No lower state came from starting with parallel or opposed spins."]}, "run_times": {"relaxation_and_ground_state": ["The learned potential PET-OMat, first guess at the structure, which DFT may not use (5 atoms): 9 s on 4 vCPUs (AMD EPYC).", "r²SCAN single point, 13 runs: from 7 s (5 atoms, 144 k-points, spin-polarised) to 59 s (5 atoms, 576 k-points, spin-polarised, light settings) on 4 vCPUs (Intel Xeon), summing to 4.7 min.", "r²SCAN single point, 3 runs (10 atoms, 288 k-points, spin-polarised, light settings): 8 to 14 s each on 16 vCPUs, summing to 31 s.", "r²SCAN relaxation (5 atoms, 576 k-points, 4 steps): 16 s on 4 vCPUs (Intel Xeon).", "r²SCAN single point with band energies (5 atoms, 576 k-points, bands at 476 k-points): 15 s on 4 vCPUs (Intel Xeon).", "Together these used 30 vCPU-minutes."]}}